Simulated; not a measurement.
{"title": "Selective deposition: MoO₂Cl₂ [dichlorodioxomolybdenum] on a layer of the inhibitor Hacac [acetylacetone (enol)] on bare W(110)", "layer": {"each_molecule_binds_by": "Hacac → C₅H₇O₂* + ½ H₂", "molecules_in_the_full_cell": 4, "molecules_per_nm2": 2.7, "note": "The layer is taken as given here, whether or not it would form and last at a process's temperature."}, "notation": "A star marks what is bound to the surface, and an inhibitor's group is written as its formula in square brackets.", "series": [{"series": "Selective deposition: MoO₂Cl₂ [dichlorodioxomolybdenum] on a layer of Hacac [acetylacetone (enol)] on each surface", "what_changes": "the surface"}, {"series": "Selective deposition: each precursor on a layer of Hacac [acetylacetone (enol)] on bare W(110)", "what_changes": "the precursor"}, {"series": "Selective deposition: MoO₂Cl₂ [dichlorodioxomolybdenum] on a layer of each inhibitor on bare W(110)", "what_changes": "the inhibitor"}], "method": {"slab": "The slab was cut from the bulk crystal, with 4 atomic layers. The lowest 2 are held at the bulk's places. Its pattern was then repeated in a wider cell. Learned potentials proposed the layer's packing. For this record DFT relaxed all but the 42 held atoms of the slab's 140 (W₈₄C₂₀H₂₈O₈), in a periodic cell of 12.94 by 12.94 Å at 118° (1.48 nm²) that is 27.5 Å high. Those atoms and that height are the full layer's.", "dft": "Plane-wave PAW DFT, with a cutoff of 540 eV (around which the plane waves fade out), a 2×2 mesh of k-points shifted from Γ by 0.5 and 0.5 of a step, Gaussian smearing of 0.2 eV and a dipole correction. Each gas is one molecule in a box, at the same cutoff. Structures were converged on r²SCAN+rVV10's own forces, to 0.05 eV/Å, or at worst 0.1, unless a doubt says otherwise, by our optimiser, in which a learned potential only chooses the next point. Each energy is then a single point with a search for lower electronic states, magnetic ones included. The values in optB88-vdW and rev-vdW-DF2 are such single points on r²SCAN+rVV10's structures, and not those methods' own minima or saddles.", "search": "The structures were proposed by the potential PET-MAD (PET-MAD-S 1.6, learned from r²SCAN without spin), with D3(BJ) added. For binding, the whole precursor was dropped on the layer from up to 32 starts, and the lowest were briefly annealed with the layer. A reaction's own start counts as bound too, unless the potential's way in to it has a hump that would hinder it. A lower start behind such a hump is noted, or listed as a reaction if it binds by over 1.8 eV. Each search's energies count from the lowest, in DFT, of a few forms of the layer alone, among them any lower one that it had itself made. These reactions were searched, unless a note says otherwise: the sort that is fastest on the clean face and up to two others, at the roomiest places that the layer leaves, and the likeliest of a few sorts of attack on the inhibitor. For each, the precursor was lowered into the layer from up to 32 starts, held with its bonds half made, and annealed. The lowest structures were climbed to saddles, or scanned along those bonds. Where the top was low, the precursor was also drawn back out by stages, to look for a higher point on its way in. DFT then converged the best path's top and its products, but didn't follow the path between them. A saddle has a negative curvature in DFT along the reacting bonds, and may have soft unstable motions besides. Where none was reached, the top is a structure that springs held, without the springs' energy, which can lie above or below the true saddle. Where the way in has a top too, the values are for the one whose free energy at 500 K is estimated to be higher, and each rate takes whichever is higher by its own method and temperature. A second learned potential also annealed some of the best structures, and its structure is used where DFT found that clearly lower. A lower pose or path, or another reaction altogether, may exist.", "warnings": "The optimiser's points go through the program's interface for dynamics, which can warn of a trajectory's energy whenever the search jumps to an unrelated structure. A real change of electronic state at a given structure shows against its single point, and is then listed as a doubt.", "states": "All of these are r²SCAN+rVV10's, unless a key names another method. An atom's number is its place in the cell, and a bonded neighbour is any atom within about 1.3 times the sum of the covalent radii, which at a saddle can be a mere contact. Energies count from the surface before the step, with any arriving gas far away. Atoms' moments are Hirshfeld's. The dipole is the whole cell's, and is positive where its positive end is on top. The room above a site is the mean distance to the inhibitors' nearest heavy atom from points 1.5, 3 and 4.5 Å above it, each counted up to 6 Å. Positions are those of the precursor and the atoms that hold it, with the vacuum along +z.", "rates": "Rates are by transition-state theory, from each named method's energies on r²SCAN+rVV10's structures, with a value for each temperature. The spread is the range of the methods' logarithms. rev-vdW-DF2 and optB88-vdW are close kin, so their agreement shows little. Gases are ideal, with their translation, rigid rotation, symmetry number and spin. Vibrations from the clean face are r²SCAN+rVV10's harmonic ones for the same sort of state without the inhibitor, so they leave out any entropy that crowding takes. Estimated vibrations come from a rule of ours, which turns a gas's rigid motions into soft vibrations and is fitted to calculated ones, so their prefactors are only typical ones. On 919 calculated states, most of them outside that fit, it misses the free energy's thermal part by 12% on average (about 13-fold in a rate at 280 °C), and by far more with bulky ligands, so it's shifted to match a like calculated state where there is one. Every site is taken to cover 0.2 nm², to match the calculated one, to ignore its neighbours and to trap each molecule that strikes it while it's empty. Desorption follows from that by detailed balance. “At once” marks a constant over kT/h, about 10¹³ s⁻¹, where this theory fails and no spread is given. A reaction's rate is how fast an unreacted site is converted for good, if that were its only reaction. A product can fall back until its by-product leaves, or until a further step uses it up, which is assumed to take a second. Only the time that a site spends unreacted is counted, unless a reaction's note says otherwise, so a rate can exceed that step's. The rate includes the wait for a molecule, so it can't exceed the collisions, and methods that all reach that limit may still differ on the barrier. Tunnelling, other conformers and a weakly bound molecule's free gliding are left out, so the spread isn't the whole error. These are single steps on an ideal face, and not rates of growth. An unbonded top on the way in has a loose molecule's estimate, plus 0.14 eV at 500 K, which is the mean excess of six such tops' own vibrations on oxides."}, "known_errors": ["This method's transition states missed our check against measurements: r²SCAN+rVV10 put 18 of 19, mostly of small molecules on silicon and metals, lower against the gas than experiments do, and was off by 0.38 eV on average (76% of their mean size, or 3.7 decades in a rate at 250 °C), and rev-vdW-DF2 by 0.30 eV (59%). A second check judged r²SCAN+rVV10's mean errors by pass marks that we fixed beforehand. Its measurements are mostly of small molecules, and its desorptions mostly of weakly bound ones, near 200 K. The 55 free-energy barriers to desorption from metals were 22% off, mostly too high, which passes, but is no better than guessing one value for all (rev-vdW-DF2 was 30% off, mostly too low, and misses). Without Au and Ag r²SCAN+rVV10's error is 32%, which would miss. The 31 on bare oxides and graphite were 18% off, which passes (rev-vdW-DF2 was 29% off, and misses). The 20 prefactors of desorption were 1.5 decades off, mostly too high, which only just passes, but is no better than guessing one value for all. The 16 free-energy barriers to a first reaction on metals were 26% off, mostly too low, which misses (rev-vdW-DF2 was 26% off, mostly too low, and misses). The 14 free-energy barriers to a layer's decomposition on metals were 51% off, mostly too high, which misses, and is no better than guessing one value for all (rev-vdW-DF2 was 50% off, and misses). The worst was four times too high, in a perfect layer that left its fragments no free site, and 3 more layers gave no value. The 10 chances that a precursor reacts at a collision were 4.2 decades off, too high in 8, which misses, and is no better than guessing one value for all (rev-vdW-DF2 was 4.0 decades off, too high in 8, and misses). About half of those references are our estimates from the dose that saturates a face, whereas the calculation is for its best site. The 12 chances that H₂ or CH₄ reacts at a collision with a metal were 1.6 decades off, too high in 12, which passes (rev-vdW-DF2 was 1.0 decades off, too high in 10, and passes). The 43 full layers' densities were 27% off, which misses. On metals the outcome was right for 42 of 43 molecules that react on heating, and 18 of 27 that leave whole, which misses. Another 5 of its slowest cases hadn't ended. No rate was checked for a precursor of Mo, Ru or Hf, on a native oxide, or for any precursor on a layer.", "The layer is one packing in a small periodic cell, on an ideal slab, and a missing molecule repeats in every cell. A real layer has a range of gaps, and boundaries and dirt, and can spread aside to make room. A co-reactant can also change it, as by hydrolysing a silane's remaining ligands. So these numbers don't say whether a real film grows. No barrier in a layer has been checked against a measurement.", "Forty cases on layers were searched again, from another seed and with twice the effort. In r²SCAN+rVV10, 76 bound states moved by 0.06 eV on average (5% of the binding), and three were lower by 0.2 to 0.9 eV. 126 reactions' tops moved by 0.15 eV (13% of their mean distance from the gas's level): 12 were lower by 0.2 to 1.3 eV, and 14 higher by 0.2 to 1.0. So the fastest rate at 250 °C moved over a hundredfold on 17 of 75 faces. Both searches share their potentials and their rules for sites, and can miss the same path.", "Outside the rates, energies are electronic ones, extrapolated to no smearing, with no zero-point, thermal or entropy terms and no spin–orbit coupling. They hold for this slab and coverage, and the slab's size wasn't varied for this case.", "These are calculated steps on ideal slabs, and no forecast of whether or where a film grows, even where the methods agree. A rule that we built on such steps called 22 of 50 published cases of selective deposition rightly (44%), where always saying “no selectivity” gets 25."], "on_the_full_layer": {"the_layer_alone": {"room_above_the_roomiest_site_Å": 2.2, "work_function_eV": 3.41, "dipole_e_Å": 1.35}, "binding": {"value": {"quantity": "adsorption energy of the whole precursor, which is negative where it binds", "eV": {"r²SCAN+rVV10": -0.64, "optB88-vdW": -0.68, "rev-vdW-DF2": -0.52}, "agreement": "The slab's 3 methods with dispersion agree on the sign, and span 0.16 eV, or 25% of r²SCAN+rVV10's value."}, "held_by": "no bond or hydrogen bond, going by distances", "shortest_distances_Å": {"its O to an inhibitor's H": 2.28}, "height_of_its_Mo_above_the_undisturbed_layer's_highest_heavy_atom_Å": 2.4, "bader_charge_of_the_bound_molecule_e": -0.38, "notes_on_the_results": {"doubts": ["The whole precursor binds more strongly once it has entered between the inhibitors, which is listed as a reaction."]}}, "reactions": [{"sort": "scission of its Mo–Cl bond", "equation": "MoO₂Cl₂ → MoO₂Cl* + Cl*"}, {"sort": "scission of its Mo–O bond", "equation": "MoO₂Cl₂ → MoOCl₂* + O*"}, {"sort": "an attack at the O that anchors the inhibitor, with a ligand going to the face's W", "equation": "[C₅H₇O₂]* + MoO₂Cl₂ → Cl* + [C₅H₇O₂]MoO₂Cl*", "outcome": "DFT converged a saddle. The top of the way in is no saddle, but a structure with the whole precursor held where its way in between the inhibitors was hardest in the learned potential.", "doubts": ["Some of these results are doubtful; see the notes after them."], "values": [{"quantity": "energy of the saddle, from the layer and the gas apart", "eV": {"r²SCAN+rVV10": 0.25, "optB88-vdW": 0.37, "rev-vdW-DF2": 0.47}, "agreement": "The slab's 3 methods with dispersion agree on the sign, and span 0.22 eV, or 88% of r²SCAN+rVV10's value."}, {"quantity": "barrier, from the bound precursor to the saddle", "eV": {"r²SCAN+rVV10": 0.89, "optB88-vdW": 1.06, "rev-vdW-DF2": 0.99}, "agreement": "The slab's 3 methods with dispersion span 0.17 eV, or 19% of r²SCAN+rVV10's value."}, {"quantity": "reaction energy with all the products on the surface, from the layer and the gas apart", "eV": {"r²SCAN+rVV10": -0.21, "optB88-vdW": -0.15, "rev-vdW-DF2": -0.06}, "agreement": "The slab's 3 methods with dispersion agree on the sign, and span 0.15 eV, or 71% of r²SCAN+rVV10's value."}], "states": [{"state": "the top of the way in", "energy_eV": -0.06, "height_of_its_Mo_above_the_undisturbed_layer's_highest_heavy_atom_Å": 1.4}, {"state": "the reaction's top", "energy_eV": 0.25, "lengths_Å": {"Mo141–O91": 2.06, "Mo141–Cl144": 3.13, "Cl144–W66": 2.41}, "height_of_its_Mo_above_the_undisturbed_layer's_highest_heavy_atom_Å": 0.7, "bonded_neighbours_Å": {"W66": "Cl144 2.41, 10 W at 2.65 to 3.11", "O91": "C89 1.47, Mo141 2.06, W83 2.54", "Mo141": "O143 1.69, O142 1.69, O91 2.06, Cl145 2.28", "Cl144": "W66 2.41, W82 2.62"}, "bader_charges_e": {"W66": 0.25, "O91": -1.14, "Mo141": 2.4, "Cl144": -0.63}, "moments_muB": {"cell": 0.4, "W66": -0.01, "O91": 0.01, "Mo141": 0.32, "Cl144": 0.0}, "work_function_eV": 4.23, "dipole_e_Å": 0.68}, {"state": "the products on the surface", "energy_eV": -0.21, "lengths_Å": {"Mo141–O91": 1.87, "Mo141–Cl144": 3.78, "Cl144–W66": 2.4}, "height_of_its_Mo_above_the_undisturbed_layer's_highest_heavy_atom_Å": 1.2, "bonded_neighbours_Å": {"W66": "Cl144 2.40, 10 W at 2.64 to 3.11", "O91": "C89 1.43, Mo141 1.87", "Mo141": "O142 1.69, O143 1.69, O91 1.87, Cl145 2.28", "Cl144": "W66 2.40, W78 2.56, W82 2.64"}, "bader_charges_e": {"W66": 0.24, "O91": -1.08, "Mo141": 2.53, "Cl144": -0.62}, "work_function_eV": 4.07, "dipole_e_Å": 0.8}], "notes_on_the_results": {"doubts": ["Its saddle wasn't followed down to the reactants and the products."]}}, {"sort": "the whole precursor's entry between the inhibitors, to bind there", "equation": "MoO₂Cl₂ → MoO₂Cl₂*, between the inhibitors"}], "rates": {"celsius": [250, 400, 550], "gas_pressure_Pa": 10, "log10_collisions_with_a_site_per_second": [4.2, 4.2, 4.1], "the_whole_molecule": {"vibrations": "estimated", "entropy_of_adsorption_J_per_mol_K_at_400_C_and_1_bar": -163, "desorption": {"log10_prefactor_per_second_at_400_C": 16.4, "arrhenius_activation_energy_eV_at_400_C": {"r²SCAN+rVV10": 0.5, "optB88-vdW": 0.54}, "log10_rate_constant_per_second": {"r²SCAN+rVV10": [11.6, 12.7, "at once"], "rev-vdW-DF2": [12.8, "at once", "at once"], "optB88-vdW": [11.2, 12.4, 13.1], "spread": [1.6, null, null]}}, "log10_share_of_sites_taken_if_it_did_not_react": {"r²SCAN+rVV10": [-7.4, -8.5, -9.3], "rev-vdW-DF2": [-8.6, -9.5, -10.0], "optB88-vdW": [-7.0, -8.2, -9.0], "spread": [1.6, 1.3, 1.0]}}, "reactions": [{"equation": "MoO₂Cl₂ → MoO₂Cl* + Cl*"}, {"equation": "MoO₂Cl₂ → MoOCl₂* + O*"}, {"equation": "[C₅H₇O₂]* + MoO₂Cl₂ → Cl* + [C₅H₇O₂]MoO₂Cl*, where the inhibitor's group is in square brackets", "note": "By r²SCAN+rVV10 at 250 °C its product mostly falls back, so its rate rests on the assumed further step, and would be higher if that is quicker.", "vibrations": "estimated", "over_its_transition_state_from_the_bound_molecule": {"log10_prefactor_per_second_at_400_C": 11.6, "log10_rate_constant_per_second": {"r²SCAN+rVV10": [2.7, 4.7, 6.0], "rev-vdW-DF2": [1.7, 3.9, 5.3], "optB88-vdW": [1.1, 3.4, 4.9], "spread": [1.6, 1.3, 1.1]}}, "log10_rate_per_site_per_second_if_it_were_the_only_reaction": {"r²SCAN+rVV10": [-12.9, -13.2, -13.3], "rev-vdW-DF2": [-14.4, -14.4, -14.3], "optB88-vdW": [-13.5, -13.7, -13.7], "spread": [1.5, 1.2, 1.0]}}, {"equation": "MoO₂Cl₂ → MoO₂Cl₂*, between the inhibitors"}]}}, "on_the_layer_with_one_molecule_missing": {"the_layer_alone": {"room_above_the_roomiest_site_Å": 3.9, "work_function_eV": 3.65, "dipole_e_Å": 1.14}, "binding": {"value": {"quantity": "adsorption energy of the whole precursor, which is negative where it binds", "eV": {"r²SCAN+rVV10": -5.54, "optB88-vdW": -4.96, "rev-vdW-DF2": -4.95}, "agreement": "The slab's 3 methods with dispersion agree on the sign, and span 0.59 eV, or 11% of r²SCAN+rVV10's value."}, "held_by": "bonding of its Mo to the face's W, bonding of its O to the face's W and bonding of its Cl to the face's W", "shortest_distances_Å": {"its Mo to the face's W": 2.54}, "height_of_its_Mo_above_the_undisturbed_layer's_highest_heavy_atom_Å": -1.3, "bader_charge_of_the_bound_molecule_e": -2.55, "notes": ["optB88-vdW's values are less sure, since the program warned of the layer alone (density in vacuum).", "rev-vdW-DF2's values are less sure, since the program warned of the layer alone (density in vacuum)."]}, "reactions": [{"sort": "scission of its Mo–Cl bond", "equation": "MoO₂Cl₂ → MoO₂Cl* + Cl*", "outcome": "Its products didn't keep their bonds as DFT relaxed them."}], "not_searched": ["No further reaction was searched, since in the learned potential the precursor reacts freely with the face itself."], "note_on_the_rates": "The bound precursor hardly leaves at these temperatures, so its metal is taken up however slowly it then reacts.", "rates": {"celsius": [250, 400, 550], "gas_pressure_Pa": 10, "log10_collisions_with_a_site_per_second": [4.2, 4.2, 4.1], "the_whole_molecule": {"vibrations": "estimated", "entropy_of_adsorption_J_per_mol_K_at_400_C_and_1_bar": -193, "desorption": {"log10_prefactor_per_second_at_400_C": 18.0, "arrhenius_activation_energy_eV_at_400_C": {"r²SCAN+rVV10": 5.42, "rev-vdW-DF2": 4.82, "optB88-vdW": 4.83}, "log10_rate_constant_per_second": {"r²SCAN+rVV10": [-34.2, -22.5, -15.2], "rev-vdW-DF2": [-28.5, -18.1, -11.5], "optB88-vdW": [-28.6, -18.1, -11.6], "spread": [5.7, 4.4, 3.7]}}, "log10_share_of_sites_taken_if_it_did_not_react": {"r²SCAN+rVV10": [0.0, 0.0, 0.0], "rev-vdW-DF2": [0.0, 0.0, 0.0], "optB88-vdW": [0.0, 0.0, 0.0], "spread": [0.0, 0.0, 0.0]}}}, "notes_on_the_results": {"doubts": ["No reaction with lasting products was found, which doesn't show that there is none."]}}, "run_times": ["annealing of the layer with the learned potential PET-MAD and D3(BJ), 2 runs (126 to 140 atoms): 385 to 416 s each on 16 vCPUs (AMD EPYC).", "search for the precursor's poses on the layer with the learned potential PET-MAD and D3(BJ), 2 runs (131 to 145 atoms): 467 to 737 s each on 16 vCPUs (AMD EPYC).", "search for the precursor's reaction in the layer with the learned potential PET-MAD and D3(BJ), 4 runs (131 to 145 atoms): 1,551 to 2,851 s each on 16 vCPUs (AMD EPYC, Intel Xeon).", "r²SCAN+rVV10 relaxation of a molecule in the DFT code, with the learned potential PET-MAD choosing the steps (5 atoms): 22 s on 8 vCPUs (AMD EPYC).", "r²SCAN+rVV10 single point of a molecule in the DFT code, with a search for lower electronic states (5 atoms): 33 s on 8 vCPUs (AMD EPYC).", "r²SCAN+rVV10 relaxation, with the learned potential PET-MAD choosing the steps, 12 runs (126 to 145 atoms): 63 to 700 s each on 16 vCPUs (AMD EPYC, Intel Xeon).", "anneals by molecular dynamics, and relaxations with a learned potential, and not DFT, 6 runs (131 to 145 atoms): 67 to 179 s each on one shared H100.", "r²SCAN+rVV10 single point, with a search for lower electronic states, 15 runs (126 to 145 atoms): 891 to 5,090 s each on 16 vCPUs (AMD EPYC, Intel Xeon).", "r²SCAN+rVV10 held relaxation, with the learned potential PET-MAD choosing the steps, 3 runs (145 atoms): 303 to 974 s each on 16 vCPUs (AMD EPYC, Intel Xeon).", "r²SCAN+rVV10 held relaxation, with the learned potential PET-MAD choosing the steps, 3 runs (145 atoms): 372 to 693 s each on 32 vCPUs (AMD EPYC).", "r²SCAN+rVV10 single point, with a search for lower electronic states, 6 runs (145 atoms): 344 to 767 s each on 32 vCPUs (AMD EPYC, Intel Xeon).", "r²SCAN+rVV10 relaxation, with the learned potential PET-MAD choosing the steps, 2 runs (145 atoms): 1,186 to 2,634 s each on 32 vCPUs (Intel Xeon).", "r²SCAN+rVV10 search for a saddle in the DFT code, with the learned potential PET-MAD choosing the steps, 3 runs (131 to 145 atoms): 1,311 to 1,406 s each on 16 vCPUs (AMD EPYC).", "r²SCAN+rVV10 search for a saddle in the DFT code, with the learned potential PET-MAD choosing the steps (145 atoms): 2,248 s on 32 vCPUs (AMD EPYC).", "rev-vdW-DF2 single point, with a search for lower electronic states, 7 runs (126 to 145 atoms): 423 to 1,534 s each on 16 vCPUs (AMD EPYC, Intel Xeon).", "optB88-vdW single point, with a search for lower electronic states, 7 runs (126 to 145 atoms): 471 to 1,642 s each on 16 vCPUs (AMD EPYC, Intel Xeon).", "rev-vdW-DF2 single point of a molecule in the DFT code, with a search for lower electronic states (5 atoms): 16 s on 8 vCPUs (AMD EPYC).", "optB88-vdW single point of a molecule in the DFT code, with a search for lower electronic states (5 atoms): 15 s on 8 vCPUs (AMD EPYC).", "rev-vdW-DF2 single point, with a search for lower electronic states, 8 runs (145 atoms): 204 to 683 s each on 32 vCPUs (AMD EPYC, Intel Xeon).", "optB88-vdW single point, with a search for lower electronic states, 8 runs (145 atoms): 326 to 1,347 s each on 32 vCPUs (AMD EPYC, Intel Xeon)."]}